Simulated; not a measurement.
{"material": "amorphous Al₂O₃ on 4H-SiC", "family": "amorphous insulators on GaN and silicon carbide", "design": {"channel": "4H-SiC", "host": "Al", "guest": null, "share": 0.5, "nitrogen": 0}, "what": "one periodic stack of amorphous Al₂O₃ and 4H-SiC(0001), with two interfaces", "formula": "Al46C120H24O81Si120", "method": "Quenched from the melt with the learned potential PET-MAD, and partly relaxed in r²SCAN with the channel's inner planes held. The barriers use this stack's line-up, HSE06 edges for the channel, and dielectric-dependent PBE0 edges for the vibrating glass. The channel is two mirrored halves, whose backs are capped with hydrogen and face each other across a gap.", "check_against_measurements": {"summary": "Barriers for holes were compared with 18 photoemission values from three groups, mostly of simple oxides on GaN. A change of insulator within one group's values was 0.63 eV off, against 1.03 eV for predicting no change, but among the metal oxides alone it was hardly better than predicting no change. Barriers for electrons failed the same check (1.6 eV off, no better than no change), and oxynitrides, the interface's own dipole and the other properties are unchecked.", "properties": {"barrier for holes": {"bar": "missed, with an error in a change of 0.63 eV, where 0.5 was allowed and predicting no change gives 1.03", "least_change_taken_as_resolved": "0.65 eV"}}, "failed": {"barrier for electrons": "an error in a change of 1.63 eV, against a bar of 0.50 and 1.60 for predicting no change"}}, "caveats": ["The hybrid's gaps of these glasses can miss those of real films by about 2 eV either way. Silica's is 9.9 eV against a measured 8.9 (Afanas'ev and Stesmans, 2000), and MgO's barriers on GaN are 2.3 eV for holes and 0.1 for electrons, against a measured 1.2 and 2.8 (Supardan and colleagues, 2019)."], "caution": "Some of these results are doubtful; see the notes after them.", "against_photoemission": "In this design's mean, the insulator's conduction edge over the channel's valence edge is 1.18 eV below one group's measured value, and the barrier for holes is 1.21 eV above one group's measured value.", "quench_ps": 13.8, "barriers_ev": {"electrons": null, "holes": null}, "r2scan_gap_at_one_k_point_ev": 2.942, "largest_force_left_ev_angstrom": 0.057, "structure_from_learned_potential": {"lattice_angstrom": [[9.228, 5.328, 0.0], [-9.228, 5.328, 0.0], [0.0, 0.0, 44.621]], "sites_fractional": [["Si", 0.001, 0.5003, 0.6139], ["Si", 0.1608, 0.8375, 0.6151], ["Si", 0.9923, 0.9945, 0.614], ["Si", 0.1694, 0.3339, 0.6161], ["Si", 0.3337, 0.6792, 0.6156], ["Si", 0.3333, 0.1669, 0.6148], ["Si", 0.4989, 0.504, 0.6162], ["Si", 0.6624, 0.8332, 0.6125], ["Si", 0.5023, 0.0046, 0.6134], ["Si", 0.6704, 0.3356, 0.6131], ["Si", 0.831, 0.6622, 0.6133], ["Si", 0.8344, 0.1661, 0.6124], ["C", 0.1646, 0.6711, 0.6008], ["C", 0.3326, 0.0007, 0.6009], ["C", 0.1643, 0.1639, 0.6012], ["C", 0.3336, 0.5058, 0.6021], ["C", 0.5003, 0.8381, 0.5991], ["C", 0.4999, 0.3364, 0.6017], ["C", 0.6648, 0.6658, 0.6007], ["C", 0.8308, 0.999, 0.5991], ["C", 0.668, 0.169, 0.5992], ["C", 0.8337, 0.4999, 0.599], ["C", 0.9947, 0.8312, 0.5995], ["C", 0.0028, 0.3333, 0.6007], ["Si", 0.1664, 0.6677, 0.5583], ["Si", 0.3328, 0.9998, 0.558], ["Si", 0.1661, 0.166, 0.5583], ["Si", 0.3334, 0.5013, 0.5588], ["Si", 0.4998, 0.8341, 0.5573], ["Si", 0.4997, 0.3342, 0.5583], ["Si", 0.6659, 0.6659, 0.5578], ["Si", 0.833, 0.9998, 0.5571], ["Si", 0.6668, 0.1669, 0.5572], ["Si", 0.8336, 0.5001, 0.5573], ["Si", 0.9991, 0.8328, 0.5575], ["Si", 0.001, 0.3335, 0.558], ["C", 0.1667, 0.5, 0.5437], ["C", 0.3333, 0.8333, 0.5437], ["C", 0.1667, 1.0, 0.5437], ["C", 0.3333, 0.3333, 0.5437], ["C", 0.5, 0.6667, 0.5437], ["C", 0.5, 0.1667, 0.5437], ["C", 0.6667, 0.5, 0.5437], ["C", 0.8333, 0.8333, 0.5437], ["C", 0.6667, 1.0, 0.5437], ["C", 0.8333, 0.3333, 0.5437], ["C", 0.0, 0.6667, 0.5437], ["C", 0.0, 0.1667, 0.5437], ["Si", 0.1667, 0.5, 0.5013], ["Si", 0.3333, 0.8333, 0.5013], ["Si", 0.1667, 1.0, 0.5013], ["Si", 0.3333, 0.3333, 0.5013], ["Si", 0.5, 0.6667, 0.5013], ["Si", 0.5, 0.1667, 0.5013], ["Si", 0.6667, 0.5, 0.5013], ["Si", 0.8333, 0.8333, 0.5013], ["Si", 0.6667, 1.0, 0.5013], ["Si", 0.8333, 0.3333, 0.5013], ["Si", 0.0, 0.6667, 0.5013], ["Si", 0.0, 0.1667, 0.5013], ["C", 0.1667, 0.6667, 0.4872], ["C", 0.3333, 0.0, 0.4872], ["C", 0.1667, 0.1667, 0.4872], ["C", 0.3333, 0.5, 0.4872], ["C", 0.5, 0.8333, 0.4872], ["C", 0.5, 0.3333, 0.4872], ["C", 0.6667, 0.6667, 0.4872], ["C", 0.8333, 0.0, 0.4872], ["C", 0.6667, 0.1667, 0.4872], ["C", 0.8333, 0.5, 0.4872], ["C", 0.0, 0.8333, 0.4872], ["C", 0.0, 0.3333, 0.4872], ["Si", 0.1667, 0.6667, 0.4449], ["Si", 0.3333, 0.0, 0.4449], ["Si", 0.1667, 0.1667, 0.4449], ["Si", 0.3333, 0.5, 0.4449], ["Si", 0.5, 0.8333, 0.4449], ["Si", 0.5, 0.3333, 0.4449], ["Si", 0.6667, 0.6667, 0.4449], ["Si", 0.8333, 0.0, 0.4449], ["Si", 0.6667, 0.1667, 0.4449], ["Si", 0.8333, 0.5, 0.4449], ["Si", 0.0, 0.8333, 0.4449], ["Si", 0.0, 0.3333, 0.4449], ["C", 1.0, 0.5, 0.4309], ["C", 0.1667, 0.8333, 0.4309], ["C", 0.0, 0.0, 0.4309], ["C", 0.1667, 0.3333, 0.4309], ["C", 0.3333, 0.6667, 0.4309], ["C", 0.3333, 0.1667, 0.4309], ["C", 0.5, 0.5, 0.4309], ["C", 0.6667, 0.8333, 0.4309], ["C", 0.5, 1.0, 0.4309], ["C", 0.6667, 0.3333, 0.4309], ["C", 0.8333, 0.6667, 0.4309], ["C", 0.8333, 0.1667, 0.4309], ["Si", 1.0, 0.5, 0.3884], ["Si", 0.1667, 0.8333, 0.3884], ["Si", 0.0, 0.0, 0.3884], ["Si", 0.1667, 0.3333, 0.3884], ["Si", 0.3333, 0.6667, 0.3884], ["Si", 0.3333, 0.1667, 0.3884], ["Si", 0.5, 0.5, 0.3884], ["Si", 0.6667, 0.8333, 0.3884], ["Si", 0.5, 1.0, 0.3884], ["Si", 0.6667, 0.3333, 0.3884], ["Si", 0.8333, 0.6667, 0.3884], ["Si", 0.8333, 0.1667, 0.3884], ["C", 0.1667, 0.6667, 0.3743], ["C", 0.3333, 0.0, 0.3743], ["C", 0.1667, 0.1667, 0.3743], ["C", 0.3333, 0.5, 0.3743], ["C", 0.5, 0.8333, 0.3743], ["C", 0.5, 0.3333, 0.3743], ["C", 0.6667, 0.6667, 0.3743], ["C", 0.8333, 0.0, 0.3743], ["C", 0.6667, 0.1667, 0.3743], ["C", 0.8333, 0.5, 0.3743], ["C", 0.0, 0.8333, 0.3743], ["C", 0.0, 0.3333, 0.3743], ["H", 0.1667, 0.6667, 0.3503], ["H", 0.3333, 0.0, 0.3503], ["H", 0.1667, 0.1667, 0.3503], ["H", 0.3333, 0.5, 0.3503], ["H", 0.5, 0.8333, 0.3503], ["H", 0.5, 0.3333, 0.3503], ["H", 0.6667, 0.6667, 0.3503], ["H", 0.8333, 0.0, 0.3503], ["H", 0.6667, 0.1667, 0.3503], ["H", 0.8333, 0.5, 0.3503], ["H", 0.0, 0.8333, 0.3503], ["H", 0.0, 0.3333, 0.3503], ["Si", 0.9978, 0.5023, 0.9991], ["Si", 0.172, 0.8424, 0.9991], ["Si", 0.0073, 0.008, 0.9993], ["Si", 0.1706, 0.3377, 0.0005], ["Si", 0.3335, 0.6671, 1.0], ["Si", 0.3412, 0.1759, 0.0005], ["Si", 0.4991, 0.5054, 0.0011], ["Si", 0.6685, 0.8348, 0.9992], ["Si", 0.4997, 0.0007, 0.0009], ["Si", 0.6672, 0.3442, 0.9991], ["Si", 0.8426, 0.6767, 0.0007], ["Si", 0.8302, 0.17, 0.998], ["C", 0.1661, 0.6707, 0.0127], ["C", 0.3369, 0.0061, 0.0141], ["C", 0.1716, 0.1719, 0.0142], ["C", 0.3335, 0.5029, 0.0154], ["C", 0.5019, 0.8354, 0.014], ["C", 0.5027, 0.3401, 0.0147], ["C", 0.6703, 0.6704, 0.0137], ["C", 0.836, 0.0051, 0.0123], ["C", 0.6665, 0.1727, 0.0129], ["C", 0.8352, 0.5053, 0.0141], ["C", 0.0062, 0.8423, 0.0144], ["C", 0.9998, 0.3353, 0.0125], ["Si", 0.1661, 0.6673, 0.0558], ["Si", 0.3337, 0.0009, 0.0565], ["Si", 0.1675, 0.1674, 0.0565], ["Si", 0.3332, 0.5003, 0.057], ["Si", 0.5004, 0.8334, 0.0563], ["Si", 0.5005, 0.3343, 0.0567], ["Si", 0.6673, 0.6673, 0.0563], ["Si", 0.8338, 0.0011, 0.0556], ["Si", 0.6668, 0.168, 0.0559], ["Si", 0.8335, 0.5007, 0.0564], ["Si", 0.0013, 0.835, 0.0565], ["Si", 0.9997, 0.3335, 0.0558], ["C", 0.1667, 0.5, 0.0704], ["C", 0.3333, 0.8333, 0.0704], ["C", 0.1667, 1.0, 0.0704], ["C", 0.3333, 0.3333, 0.0704], ["C", 0.5, 0.6667, 0.0704], ["C", 0.5, 0.1667, 0.0704], ["C", 0.6667, 0.5, 0.0704], ["C", 0.8333, 0.8333, 0.0704], ["C", 0.6667, 1.0, 0.0704], ["C", 0.8333, 0.3333, 0.0704], ["C", 0.0, 0.6667, 0.0704], ["C", 0.0, 0.1667, 0.0704], ["Si", 0.1667, 0.5, 0.1129], ["Si", 0.3333, 0.8333, 0.1129], ["Si", 0.1667, 1.0, 0.1129], ["Si", 0.3333, 0.3333, 0.1129], ["Si", 0.5, 0.6667, 0.1129], ["Si", 0.5, 0.1667, 0.1129], ["Si", 0.6667, 0.5, 0.1129], ["Si", 0.8333, 0.8333, 0.1129], ["Si", 0.6667, 1.0, 0.1129], ["Si", 0.8333, 0.3333, 0.1129], ["Si", 0.0, 0.6667, 0.1129], ["Si", 0.0, 0.1667, 0.1129], ["C", 0.1667, 0.6667, 0.127], ["C", 0.3333, 0.0, 0.127], ["C", 0.1667, 0.1667, 0.127], ["C", 0.3333, 0.5, 0.127], ["C", 0.5, 0.8333, 0.127], ["C", 0.5, 0.3333, 0.127], ["C", 0.6667, 0.6667, 0.127], ["C", 0.8333, 0.0, 0.127], ["C", 0.6667, 0.1667, 0.127], ["C", 0.8333, 0.5, 0.127], ["C", 0.0, 0.8333, 0.127], ["C", 0.0, 0.3333, 0.127], ["Si", 0.1667, 0.6667, 0.1693], ["Si", 0.3333, 0.0, 0.1693], ["Si", 0.1667, 0.1667, 0.1693], ["Si", 0.3333, 0.5, 0.1693], ["Si", 0.5, 0.8333, 0.1693], ["Si", 0.5, 0.3333, 0.1693], ["Si", 0.6667, 0.6667, 0.1693], ["Si", 0.8333, 0.0, 0.1693], ["Si", 0.6667, 0.1667, 0.1693], ["Si", 0.8333, 0.5, 0.1693], ["Si", 0.0, 0.8333, 0.1693], ["Si", 0.0, 0.3333, 0.1693], ["C", 1.0, 0.5, 0.1833], ["C", 0.1667, 0.8333, 0.1833], ["C", 0.0, 0.0, 0.1833], ["C", 0.1667, 0.3333, 0.1833], ["C", 0.3333, 0.6667, 0.1833], ["C", 0.3333, 0.1667, 0.1833], ["C", 0.5, 0.5, 0.1833], ["C", 0.6667, 0.8333, 0.1833], ["C", 0.5, 1.0, 0.1833], ["C", 0.6667, 0.3333, 0.1833], ["C", 0.8333, 0.6667, 0.1833], ["C", 0.8333, 0.1667, 0.1833], ["Si", 1.0, 0.5, 0.2257], ["Si", 0.1667, 0.8333, 0.2257], ["Si", 0.0, 0.0, 0.2257], ["Si", 0.1667, 0.3333, 0.2257], ["Si", 0.3333, 0.6667, 0.2257], ["Si", 0.3333, 0.1667, 0.2257], ["Si", 0.5, 0.5, 0.2257], ["Si", 0.6667, 0.8333, 0.2257], ["Si", 0.5, 1.0, 0.2257], ["Si", 0.6667, 0.3333, 0.2257], ["Si", 0.8333, 0.6667, 0.2257], ["Si", 0.8333, 0.1667, 0.2257], ["C", 0.1667, 0.6667, 0.2398], ["C", 0.3333, 0.0, 0.2398], ["C", 0.1667, 0.1667, 0.2398], ["C", 0.3333, 0.5, 0.2398], ["C", 0.5, 0.8333, 0.2398], ["C", 0.5, 0.3333, 0.2398], ["C", 0.6667, 0.6667, 0.2398], ["C", 0.8333, 0.0, 0.2398], ["C", 0.6667, 0.1667, 0.2398], ["C", 0.8333, 0.5, 0.2398], ["C", 0.0, 0.8333, 0.2398], ["C", 0.0, 0.3333, 0.2398], ["H", 0.1667, 0.6667, 0.2638], ["H", 0.3333, 0.0, 0.2638], ["H", 0.1667, 0.1667, 0.2638], ["H", 0.3333, 0.5, 0.2638], ["H", 0.5, 0.8333, 0.2638], ["H", 0.5, 0.3333, 0.2638], ["H", 0.6667, 0.6667, 0.2638], ["H", 0.8333, 0.0, 0.2638], ["H", 0.6667, 0.1667, 0.2638], ["H", 0.8333, 0.5, 0.2638], ["H", 0.0, 0.8333, 0.2638], ["H", 0.0, 0.3333, 0.2638], ["Al", 0.154, 0.7328, 0.7127], ["O", 0.7023, 0.547, 0.8403], ["Al", 0.8032, 0.927, 0.8882], ["O", 0.2583, 0.5369, 0.8141], ["O", 0.582, 0.3397, 0.7409], ["O", 0.4863, 0.7325, 0.6984], ["Al", 0.2682, 0.8818, 0.7804], ["Al", 0.6585, 0.2746, 0.8957], ["O", 0.4092, 0.8127, 0.7766], ["O", 0.4915, 0.9912, 0.9637], ["O", 0.8093, 0.1694, 0.9607], ["O", 0.6553, 0.0214, 0.6932], ["O", 0.6844, 0.5581, 0.925], ["O", 0.0361, 0.0203, 0.9624], ["O", 0.1552, 0.2134, 0.8148], ["Al", 0.7563, 0.4263, 0.8317], ["O", 0.5208, 0.3215, 0.8988], ["O", 0.8522, 0.8466, 0.9165], ["Al", 0.0728, 0.0758, 0.7168], ["O", 0.6511, 0.0197, 0.8103], ["O", 0.998, 0.2304, 0.9163], ["Al", 0.5079, 0.2399, 0.7742], ["O", 0.1953, 0.5984, 0.7154], ["O", 0.3481, 0.7251, 0.6503], ["O", 0.3286, 0.359, 0.9207], ["O", 0.1985, 0.0287, 0.9209], ["O", 0.137, 0.7761, 0.751], ["Al", 0.8139, 0.9851, 0.6708], ["Al", 0.473, 0.4397, 0.7387], ["Al", 0.1217, 0.5541, 0.8378], ["O", 0.0518, 0.8939, 0.8487], ["Al", 0.7666, 0.0659, 0.7257], ["O", 0.4113, 0.5647, 0.7561], ["O", 0.6929, 0.3341, 0.6499], ["Al", 0.0237, 0.864, 0.9363], ["Al", 0.9463, 0.6702, 0.7598], ["O", 0.0098, 0.6967, 0.919], ["O", 0.1871, 0.3282, 0.6521], ["Al", 0.8661, 0.4928, 0.6735], ["O", 0.1593, 0.5187, 0.9185], ["O", 0.0571, 0.0908, 0.7557], ["O", 0.9696, 0.6537, 0.6963], ["Al", 0.0479, 0.2449, 0.88], ["Al", 0.2403, 0.3802, 0.8362], ["O", 0.9193, 0.0895, 0.7049], ["O", 0.5192, 0.0253, 0.6507], ["O", 0.5731, 0.71, 0.8092], ["O", 0.8309, 0.3903, 0.9138], ["O", 0.6564, 0.8306, 0.6496], ["O", 0.8301, 0.6457, 0.6507], ["O", 0.9685, 0.4843, 0.9624], ["O", 0.8915, 0.9614, 0.8087], ["O", 0.8732, 0.6964, 0.9644], ["Al", 0.6515, 0.0511, 0.9392], ["O", 0.3374, 0.1703, 0.6522], ["O", 0.4437, 0.0522, 0.7726], ["O", 0.785, 0.329, 0.6979], ["O", 0.4895, 0.662, 0.9158], ["Al", 0.8445, 0.5458, 0.9374], ["O", 0.7037, 0.8079, 0.8578], ["O", 0.6619, 0.3718, 0.9625], ["Al", 0.6903, 0.1795, 0.6696], ["O", 0.9944, 0.4948, 0.6498], ["Al", 0.5265, 0.3919, 0.9391], ["Al", 0.5905, 0.1329, 0.8299], ["Al", 0.0233, 0.7404, 0.8296], ["O", 0.5567, 0.1172, 0.9172], ["O", 0.6861, 0.9075, 0.7486], ["Al", 0.5766, 0.9864, 0.7715], ["O", 0.378, 0.2999, 0.7711], ["Al", 0.4057, 0.6534, 0.7892], ["O", 0.3283, 0.6475, 0.9645], ["O", 0.7821, 0.8139, 0.692], ["O", 0.4212, 0.4709, 0.8538], ["O", 0.4163, 0.0343, 0.8421], ["O", 0.1749, 0.9915, 0.7879], ["O", 0.357, 0.1952, 0.9627], ["O", 0.6175, 0.5944, 0.7186], ["O", 0.1868, 0.8688, 0.9626], ["O", 0.0716, 0.9225, 0.7013], ["O", 0.3353, 0.8382, 0.9134], ["Al", 0.7496, 0.3408, 0.7364], ["O", 0.3145, 0.8974, 0.696], ["Al", 0.7248, 0.7741, 0.7314], ["Al", 0.0391, 0.0434, 0.8382], ["O", 0.6305, 0.2868, 0.8049], ["Al", 0.204, 0.1675, 0.7809], ["Al", 0.6717, 0.7147, 0.9338], ["O", 0.2497, 0.1685, 0.7009], ["Al", 0.3232, 0.8504, 0.8489], ["O", 0.9564, 0.9674, 0.6506], ["Al", 0.4807, 0.8092, 0.8982], ["Al", 0.4504, 0.8625, 0.6777], ["Al", 0.7089, 0.8922, 0.8217], ["Al", 0.9785, 0.371, 0.9323], ["O", 0.3534, 0.4297, 0.7077], ["O", 0.2044, 0.7751, 0.8158], ["O", 0.8723, 0.4905, 0.755], ["O", 0.9495, 0.538, 0.8303], ["Al", 0.9487, 0.7963, 0.6755], ["O", 0.2035, 0.2329, 0.8685], ["O", 0.1652, 0.691, 0.8668], ["Al", 0.5956, 0.6232, 0.843], ["O", 0.1404, 0.8654, 0.6509], ["O", 0.4493, 0.8019, 0.86], ["Al", 0.2431, 0.0106, 0.6799], ["Al", 0.1588, 0.6801, 0.9071], ["Al", 0.9747, 0.9102, 0.7799], ["Al", 0.3795, 0.3398, 0.8837], ["O", 0.8209, 0.1446, 0.6496], ["O", 0.1791, 0.3328, 0.9635], ["Al", 0.5945, 0.6686, 0.6797], ["O", 0.4862, 0.5043, 0.9642], ["O", 0.9413, 0.7368, 0.7957], ["Al", 0.3446, 0.5861, 0.7196], ["O", 0.7034, 0.2698, 0.857], ["O", 0.6654, 0.9495, 0.9078], ["O", 0.5001, 0.5084, 0.6544], ["O", 0.0933, 0.3906, 0.8551], ["O", 0.9248, 0.0721, 0.8646], ["Al", 0.3463, 0.9899, 0.936], ["Al", 0.3225, 0.5199, 0.9385], ["Al", 0.194, 0.1809, 0.9424], ["O", 0.6691, 0.8296, 0.9628], ["O", 0.7133, 0.1618, 0.7498], ["O", 0.8776, 0.793, 0.749], ["Al", 0.3152, 0.3193, 0.6751]]}, "structure_after_r2scan": {"lattice_angstrom": [[9.228, 5.328, 0.0], [-9.228, 5.328, 0.0], [0.0, 0.0, 44.621]], "sites_fractional": [["Si", 0.0005, 0.497, 0.6141], ["Si", 0.1604, 0.834, 0.615], ["Si", 0.9921, 0.9917, 0.614], ["Si", 0.1691, 0.3307, 0.6162], ["Si", 0.3331, 0.6754, 0.6156], ["Si", 0.3326, 0.1636, 0.6148], ["Si", 0.4986, 0.5007, 0.616], ["Si", 0.662, 0.8299, 0.6125], ["Si", 0.5013, 0.0011, 0.6135], ["Si", 0.6698, 0.3324, 0.6133], ["Si", 0.8307, 0.6591, 0.6132], ["Si", 0.8339, 0.1629, 0.6126], ["C", 0.1642, 0.6678, 0.6009], ["C", 0.3321, 0.998, 0.6009], ["C", 0.164, 0.1611, 0.6012], ["C", 0.333, 0.5028, 0.6021], ["C", 0.4999, 0.8351, 0.5992], ["C", 0.4995, 0.3332, 0.6018], ["C", 0.6648, 0.6633, 0.6006], ["C", 0.8305, 0.9964, 0.5991], ["C", 0.6674, 0.166, 0.5994], ["C", 0.8331, 0.4969, 0.5991], ["C", 0.9947, 0.8286, 0.5995], ["C", 0.0022, 0.3303, 0.6008], ["Si", 0.1662, 0.6671, 0.5583], ["Si", 0.3328, 0.9992, 0.5581], ["Si", 0.1658, 0.1654, 0.5584], ["Si", 0.3333, 0.5008, 0.5588], ["Si", 0.4998, 0.8337, 0.5574], ["Si", 0.4997, 0.3337, 0.5584], ["Si", 0.6659, 0.6656, 0.5579], ["Si", 0.8329, 0.9994, 0.5573], ["Si", 0.6668, 0.1665, 0.5574], ["Si", 0.8335, 0.4996, 0.5574], ["Si", 0.999, 0.8323, 0.5576], ["Si", 0.001, 0.3329, 0.5581], ["C", 0.1667, 0.5, 0.5437], ["C", 0.3333, 0.8333, 0.5437], ["C", 0.1667, 1.0, 0.5437], ["C", 0.3333, 0.3333, 0.5437], ["C", 0.5, 0.6667, 0.5437], ["C", 0.5, 0.1667, 0.5437], ["C", 0.6667, 0.5, 0.5437], ["C", 0.8333, 0.8333, 0.5437], ["C", 0.6667, 1.0, 0.5437], ["C", 0.8333, 0.3333, 0.5437], ["C", 0.0, 0.6667, 0.5437], ["C", 0.0, 0.1667, 0.5437], ["Si", 0.1667, 0.5, 0.5013], ["Si", 0.3333, 0.8333, 0.5013], ["Si", 0.1667, 1.0, 0.5013], ["Si", 0.3333, 0.3333, 0.5013], ["Si", 0.5, 0.6667, 0.5013], ["Si", 0.5, 0.1667, 0.5013], ["Si", 0.6667, 0.5, 0.5013], ["Si", 0.8333, 0.8333, 0.5013], ["Si", 0.6667, 1.0, 0.5013], ["Si", 0.8333, 0.3333, 0.5013], ["Si", 0.0, 0.6667, 0.5013], ["Si", 0.0, 0.1667, 0.5013], ["C", 0.1667, 0.6667, 0.4872], ["C", 0.3333, 0.0, 0.4872], ["C", 0.1667, 0.1667, 0.4872], ["C", 0.3333, 0.5, 0.4872], ["C", 0.5, 0.8333, 0.4872], ["C", 0.5, 0.3333, 0.4872], ["C", 0.6667, 0.6667, 0.4872], ["C", 0.8333, 0.0, 0.4872], ["C", 0.6667, 0.1667, 0.4872], ["C", 0.8333, 0.5, 0.4872], ["C", 0.0, 0.8333, 0.4872], ["C", 0.0, 0.3333, 0.4872], ["Si", 0.1667, 0.6667, 0.4449], ["Si", 0.3333, 0.0, 0.4449], ["Si", 0.1667, 0.1667, 0.4449], ["Si", 0.3333, 0.5, 0.4449], ["Si", 0.5, 0.8333, 0.4449], ["Si", 0.5, 0.3333, 0.4449], ["Si", 0.6667, 0.6667, 0.4449], ["Si", 0.8333, 0.0, 0.4449], ["Si", 0.6667, 0.1667, 0.4449], ["Si", 0.8333, 0.5, 0.4449], ["Si", 0.0, 0.8333, 0.4449], ["Si", 0.0, 0.3333, 0.4449], ["C", 1.0, 0.5, 0.4309], ["C", 0.1667, 0.8333, 0.4309], ["C", 0.0, 0.0, 0.4309], ["C", 0.1667, 0.3333, 0.4309], ["C", 0.3333, 0.6667, 0.4309], ["C", 0.3333, 0.1667, 0.4309], ["C", 0.5, 0.5, 0.4309], ["C", 0.6667, 0.8333, 0.4309], ["C", 0.5, 1.0, 0.4309], ["C", 0.6667, 0.3333, 0.4309], ["C", 0.8333, 0.6667, 0.4309], ["C", 0.8333, 0.1667, 0.4309], ["Si", 1.0, 0.5, 0.3884], ["Si", 0.1667, 0.8333, 0.3884], ["Si", 0.0, 0.0, 0.3884], ["Si", 0.1667, 0.3333, 0.3884], ["Si", 0.3333, 0.6667, 0.3884], ["Si", 0.3333, 0.1667, 0.3884], ["Si", 0.5, 0.5, 0.3884], ["Si", 0.6667, 0.8333, 0.3884], ["Si", 0.5, 1.0, 0.3884], ["Si", 0.6667, 0.3333, 0.3884], ["Si", 0.8333, 0.6667, 0.3884], ["Si", 0.8333, 0.1667, 0.3884], ["C", 0.1667, 0.6667, 0.3743], ["C", 0.3333, 0.0, 0.3743], ["C", 0.1667, 0.1667, 0.3743], ["C", 0.3333, 0.5, 0.3743], ["C", 0.5, 0.8333, 0.3743], ["C", 0.5, 0.3333, 0.3743], ["C", 0.6667, 0.6667, 0.3743], ["C", 0.8333, 0.0, 0.3743], ["C", 0.6667, 0.1667, 0.3743], ["C", 0.8333, 0.5, 0.3743], ["C", 0.0, 0.8333, 0.3743], ["C", 0.0, 0.3333, 0.3743], ["H", 0.1667, 0.6667, 0.3503], ["H", 0.3333, 0.0, 0.3503], ["H", 0.1667, 0.1667, 0.3503], ["H", 0.3333, 0.5, 0.3503], ["H", 0.5, 0.8333, 0.3503], ["H", 0.5, 0.3333, 0.3503], ["H", 0.6667, 0.6667, 0.3503], ["H", 0.8333, 0.0, 0.3503], ["H", 0.6667, 0.1667, 0.3503], ["H", 0.8333, 0.5, 0.3503], ["H", 0.0, 0.8333, 0.3503], ["H", 0.0, 0.3333, 0.3503], ["Si", 0.9961, 0.4986, 0.9991], ["Si", 0.1706, 0.8384, 0.9993], ["Si", 0.0059, 0.0044, 0.9995], ["Si", 0.169, 0.3343, 0.0005], ["Si", 0.3318, 0.6635, 0.9998], ["Si", 0.3404, 0.1733, 0.0008], ["Si", 0.498, 0.5025, 0.0013], ["Si", 0.6669, 0.8317, 0.9992], ["Si", 0.498, 0.9973, 0.0009], ["Si", 0.6663, 0.3409, 0.9994], ["Si", 0.8413, 0.673, 0.0009], ["Si", 0.8284, 0.1662, 0.9981], ["C", 0.165, 0.6675, 0.0127], ["C", 0.3357, 0.0034, 0.0141], ["C", 0.1702, 0.169, 0.0142], ["C", 0.3322, 0.4999, 0.0154], ["C", 0.5005, 0.8323, 0.0139], ["C", 0.502, 0.3377, 0.0149], ["C", 0.6695, 0.6678, 0.0137], ["C", 0.8349, 0.002, 0.0122], ["C", 0.665, 0.1696, 0.0129], ["C", 0.8343, 0.5025, 0.0142], ["C", 0.0048, 0.8391, 0.0144], ["C", 0.9986, 0.3323, 0.0125], ["Si", 0.1659, 0.6667, 0.0557], ["Si", 0.3335, 0.0005, 0.0564], ["Si", 0.1674, 0.1669, 0.0564], ["Si", 0.333, 0.4997, 0.0569], ["Si", 0.5001, 0.8328, 0.0562], ["Si", 0.5004, 0.334, 0.0568], ["Si", 0.6671, 0.6668, 0.0562], ["Si", 0.8337, 0.0005, 0.0556], ["Si", 0.6665, 0.1674, 0.0559], ["Si", 0.8333, 0.5003, 0.0564], ["Si", 0.0011, 0.8345, 0.0564], ["Si", 0.9995, 0.3329, 0.0557], ["C", 0.1667, 0.5, 0.0704], ["C", 0.3333, 0.8333, 0.0704], ["C", 0.1667, 1.0, 0.0704], ["C", 0.3333, 0.3333, 0.0704], ["C", 0.5, 0.6667, 0.0704], ["C", 0.5, 0.1667, 0.0704], ["C", 0.6667, 0.5, 0.0704], ["C", 0.8333, 0.8333, 0.0704], ["C", 0.6667, 1.0, 0.0704], ["C", 0.8333, 0.3333, 0.0704], ["C", 0.0, 0.6667, 0.0704], ["C", 0.0, 0.1667, 0.0704], ["Si", 0.1667, 0.5, 0.1129], ["Si", 0.3333, 0.8333, 0.1129], ["Si", 0.1667, 1.0, 0.1129], ["Si", 0.3333, 0.3333, 0.1129], ["Si", 0.5, 0.6667, 0.1129], ["Si", 0.5, 0.1667, 0.1129], ["Si", 0.6667, 0.5, 0.1129], ["Si", 0.8333, 0.8333, 0.1129], ["Si", 0.6667, 1.0, 0.1129], ["Si", 0.8333, 0.3333, 0.1129], ["Si", 0.0, 0.6667, 0.1129], ["Si", 0.0, 0.1667, 0.1129], ["C", 0.1667, 0.6667, 0.127], ["C", 0.3333, 0.0, 0.127], ["C", 0.1667, 0.1667, 0.127], ["C", 0.3333, 0.5, 0.127], ["C", 0.5, 0.8333, 0.127], ["C", 0.5, 0.3333, 0.127], ["C", 0.6667, 0.6667, 0.127], ["C", 0.8333, 0.0, 0.127], ["C", 0.6667, 0.1667, 0.127], ["C", 0.8333, 0.5, 0.127], ["C", 0.0, 0.8333, 0.127], ["C", 0.0, 0.3333, 0.127], ["Si", 0.1667, 0.6667, 0.1693], ["Si", 0.3333, 0.0, 0.1693], ["Si", 0.1667, 0.1667, 0.1693], ["Si", 0.3333, 0.5, 0.1693], ["Si", 0.5, 0.8333, 0.1693], ["Si", 0.5, 0.3333, 0.1693], ["Si", 0.6667, 0.6667, 0.1693], ["Si", 0.8333, 0.0, 0.1693], ["Si", 0.6667, 0.1667, 0.1693], ["Si", 0.8333, 0.5, 0.1693], ["Si", 0.0, 0.8333, 0.1693], ["Si", 0.0, 0.3333, 0.1693], ["C", 1.0, 0.5, 0.1833], ["C", 0.1667, 0.8333, 0.1833], ["C", 0.0, 0.0, 0.1833], ["C", 0.1667, 0.3333, 0.1833], ["C", 0.3333, 0.6667, 0.1833], ["C", 0.3333, 0.1667, 0.1833], ["C", 0.5, 0.5, 0.1833], ["C", 0.6667, 0.8333, 0.1833], ["C", 0.5, 1.0, 0.1833], ["C", 0.6667, 0.3333, 0.1833], ["C", 0.8333, 0.6667, 0.1833], ["C", 0.8333, 0.1667, 0.1833], ["Si", 1.0, 0.5, 0.2257], ["Si", 0.1667, 0.8333, 0.2257], ["Si", 0.0, 0.0, 0.2257], ["Si", 0.1667, 0.3333, 0.2257], ["Si", 0.3333, 0.6667, 0.2257], ["Si", 0.3333, 0.1667, 0.2257], ["Si", 0.5, 0.5, 0.2257], ["Si", 0.6667, 0.8333, 0.2257], ["Si", 0.5, 1.0, 0.2257], ["Si", 0.6667, 0.3333, 0.2257], ["Si", 0.8333, 0.6667, 0.2257], ["Si", 0.8333, 0.1667, 0.2257], ["C", 0.1667, 0.6667, 0.2398], ["C", 0.3333, 0.0, 0.2398], ["C", 0.1667, 0.1667, 0.2398], ["C", 0.3333, 0.5, 0.2398], ["C", 0.5, 0.8333, 0.2398], ["C", 0.5, 0.3333, 0.2398], ["C", 0.6667, 0.6667, 0.2398], ["C", 0.8333, 0.0, 0.2398], ["C", 0.6667, 0.1667, 0.2398], ["C", 0.8333, 0.5, 0.2398], ["C", 0.0, 0.8333, 0.2398], ["C", 0.0, 0.3333, 0.2398], ["H", 0.1667, 0.6667, 0.2638], ["H", 0.3333, 0.0, 0.2638], ["H", 0.1667, 0.1667, 0.2638], ["H", 0.3333, 0.5, 0.2638], ["H", 0.5, 0.8333, 0.2638], ["H", 0.5, 0.3333, 0.2638], ["H", 0.6667, 0.6667, 0.2638], ["H", 0.8333, 0.0, 0.2638], ["H", 0.6667, 0.1667, 0.2638], ["H", 0.8333, 0.5, 0.2638], ["H", 0.0, 0.8333, 0.2638], ["H", 0.0, 0.3333, 0.2638], ["Al", 0.1534, 0.7207, 0.7124], ["O", 0.7003, 0.5321, 0.8402], ["Al", 0.8, 0.9134, 0.8882], ["O", 0.2563, 0.5207, 0.814], ["O", 0.5801, 0.3267, 0.7408], ["O", 0.4858, 0.7224, 0.6982], ["Al", 0.2659, 0.867, 0.7803], ["Al", 0.6544, 0.2625, 0.8959], ["O", 0.4071, 0.7976, 0.7766], ["O", 0.4887, 0.9843, 0.9637], ["O", 0.8055, 0.1617, 0.9608], ["O", 0.6531, 0.0111, 0.6932], ["O", 0.6802, 0.5502, 0.9251], ["O", 0.0358, 0.0144, 0.9625], ["O", 0.1536, 0.1966, 0.8154], ["Al", 0.7538, 0.4112, 0.8315], ["O", 0.5176, 0.3097, 0.8998], ["O", 0.8493, 0.837, 0.9171], ["Al", 0.0707, 0.0654, 0.717], ["O", 0.6487, 0.005, 0.8104], ["O", 0.9887, 0.2195, 0.9159], ["Al", 0.5047, 0.2248, 0.774], ["O", 0.1963, 0.5876, 0.7158], ["O", 0.3475, 0.7194, 0.6503], ["O", 0.3269, 0.351, 0.9211], ["O", 0.1984, 0.0204, 0.9212], ["O", 0.135, 0.7625, 0.7507], ["Al", 0.8133, 0.978, 0.6707], ["Al", 0.4718, 0.4265, 0.7384], ["Al", 0.1198, 0.5388, 0.8374], ["O", 0.0502, 0.8781, 0.8486], ["Al", 0.7632, 0.0531, 0.7258], ["O", 0.4117, 0.5515, 0.756], ["O", 0.6926, 0.3284, 0.6501], ["Al", 0.0212, 0.8543, 0.9369], ["Al", 0.9445, 0.6557, 0.7595], ["O", 0.0062, 0.6867, 0.9192], ["O", 0.1864, 0.3222, 0.6521], ["Al", 0.8629, 0.4834, 0.6733], ["O", 0.1536, 0.5074, 0.9188], ["O", 0.0535, 0.0763, 0.7559], ["O", 0.9685, 0.6439, 0.6963], ["Al", 0.0441, 0.2316, 0.8801], ["Al", 0.2378, 0.3644, 0.8365], ["O", 0.9173, 0.0799, 0.7051], ["O", 0.5176, 0.0192, 0.6509], ["O", 0.571, 0.6949, 0.8094], ["O", 0.8256, 0.3812, 0.914], ["O", 0.656, 0.826, 0.6497], ["O", 0.83, 0.6408, 0.6506], ["O", 0.9634, 0.4758, 0.9625], ["O", 0.8884, 0.9451, 0.8088], ["O", 0.8712, 0.6899, 0.9644], ["Al", 0.6491, 0.0381, 0.9393], ["O", 0.3363, 0.1643, 0.6524], ["O", 0.441, 0.0373, 0.7725], ["O", 0.783, 0.3189, 0.6979], ["O", 0.4843, 0.6515, 0.9161], ["Al", 0.8394, 0.5365, 0.9378], ["O", 0.7021, 0.7935, 0.8579], ["O", 0.6612, 0.3682, 0.9629], ["Al", 0.6878, 0.171, 0.6696], ["O", 0.9931, 0.4889, 0.6498], ["Al", 0.5231, 0.3841, 0.9397], ["Al", 0.587, 0.1179, 0.83], ["Al", 0.0206, 0.7242, 0.8295], ["O", 0.5544, 0.1027, 0.9166], ["O", 0.6841, 0.8941, 0.7484], ["Al", 0.5734, 0.9713, 0.7716], ["O", 0.375, 0.2847, 0.7708], ["Al", 0.4038, 0.6386, 0.7892], ["O", 0.3247, 0.6409, 0.9644], ["O", 0.7817, 0.8052, 0.6921], ["O", 0.4198, 0.457, 0.8539], ["O", 0.4126, 0.0199, 0.8419], ["O", 0.1725, 0.9768, 0.7877], ["O", 0.3572, 0.1934, 0.9632], ["O", 0.6163, 0.5822, 0.7181], ["O", 0.184, 0.8613, 0.9627], ["O", 0.0699, 0.913, 0.7014], ["O", 0.3301, 0.825, 0.9131], ["Al", 0.7478, 0.3276, 0.7364], ["O", 0.3135, 0.8873, 0.6961], ["Al", 0.7236, 0.7611, 0.7312], ["Al", 0.0357, 0.0265, 0.8382], ["O", 0.6271, 0.2714, 0.8049], ["Al", 0.2011, 0.1526, 0.781], ["Al", 0.6664, 0.7059, 0.9342], ["O", 0.2479, 0.1583, 0.7013], ["Al", 0.3187, 0.836, 0.8487], ["O", 0.9558, 0.9619, 0.6507], ["Al", 0.4764, 0.7969, 0.8979], ["Al", 0.4512, 0.8543, 0.6776], ["Al", 0.7061, 0.8769, 0.8217], ["Al", 0.9718, 0.3606, 0.9324], ["O", 0.3524, 0.4183, 0.7076], ["O", 0.2018, 0.7602, 0.8155], ["O", 0.8705, 0.4756, 0.7553], ["O", 0.9469, 0.5217, 0.83], ["Al", 0.949, 0.7887, 0.6753], ["O", 0.202, 0.2226, 0.8693], ["O", 0.1606, 0.6755, 0.8665], ["Al", 0.5942, 0.6089, 0.8431], ["O", 0.1394, 0.8591, 0.651], ["O", 0.4458, 0.7892, 0.8599], ["Al", 0.2418, 0.0012, 0.6802], ["Al", 0.1528, 0.6673, 0.9068], ["Al", 0.9726, 0.8949, 0.7799], ["Al", 0.3777, 0.3288, 0.8843], ["O", 0.8193, 0.1384, 0.6498], ["O", 0.1771, 0.3273, 0.9634], ["Al", 0.5954, 0.6611, 0.6792], ["O", 0.4851, 0.5002, 0.9643], ["O", 0.9406, 0.722, 0.7955], ["Al", 0.3458, 0.5753, 0.7195], ["O", 0.6988, 0.2557, 0.8572], ["O", 0.6617, 0.9358, 0.9076], ["O", 0.5014, 0.5035, 0.6541], ["O", 0.0895, 0.3751, 0.8548], ["O", 0.9239, 0.0576, 0.8648], ["Al", 0.3432, 0.9766, 0.9356], ["Al", 0.3174, 0.5105, 0.9389], ["Al", 0.1943, 0.1727, 0.9428], ["O", 0.6656, 0.8254, 0.9627], ["O", 0.7102, 0.1485, 0.7498], ["O", 0.8746, 0.7779, 0.749], ["Al", 0.3115, 0.3083, 0.675]]}, "definitions": "The barrier for holes is the channel's valence edge less the insulator's, and that for electrons is the insulator's conduction edge less the channel's. By our own rule, the glass's valence edge passes over one filled level for every 20 anions, which in oxides usually puts it 0.2 to 0.7 eV under the highest, and with nitrogen can put it further. Its conduction edge passes over up to as many empty levels that are spread over fewer than ten atoms.", "notes_on_the_results": {"known_limit": "Against 12 measured cases on GaN and SiC, ten of this method's conduction edges were within about 0.8 eV, as often high as low. MgO's was about 3 eV too low, and that of an oxide of Al and Ti 1.5 eV too high. So a change in the barrier for electrons between insulators was no better than predicting none. ", "why_null": "The main method's barriers for electrons are left null, as their mean misses the measurements on this pair by over 1 eV. The main method's barriers for holes are left null, as their mean misses the measurements on this pair by over 1 eV."}, "run_times": ["r²SCAN and HSE06 on the channel's crystal (8 atoms): 8 s on 16 vCPUs (Intel Xeon).", "melt, quench and vibrations of the glass with PET-MAD, 6 runs (125 atoms): 1,840 to 2,189 s each on 4 vCPUs (Intel Xeon).", "r²SCAN relaxation of the glass in the DFT code, 6 runs (125 atoms): 111 to 282 s each on 16 vCPUs (AMD EPYC, Intel Xeon).", "levels of the glass in the DFT code, once with HSE06 and twice with dielectric-dependent PBE0, 6 runs (125 atoms): 141 to 354 s each on 16 vCPUs (AMD EPYC, Intel Xeon).", "melt and quench of the insulator on the channel with PET-MAD, 10 runs (295 atoms): 689 to 2,245 s each on 16 vCPUs (AMD EPYC, Intel Xeon).", "r²SCAN relaxation of the stack in the DFT code, 10 runs (391 atoms): 114 to 280 s each on 16 vCPUs (AMD EPYC, Intel Xeon)."]}